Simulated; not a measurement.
{"formula": "K2Cr2NpS6", "space_group": "C2/m", "property": "electric field gradients and quadrupole couplings", "method": {"name": "r²SCAN", "program": "dft", "known_error": "In our tests on 74 crystals, none a known magnet or with a U, 83 quadrupole couplings lay typically 10% from the measured ones, but small ones can be far off, and in four salts with nearly degenerate d orbitals Fe's Mössbauer splittings were mostly 1.6 to 3 times too large."}, "notes": ["The gradients are for atoms at rest. Vzz is the tensor's principal value of largest size. A coupling is the size of eQVzz/h, for the isotope's tabulated quadrupole moment Q (Stone, IAEA, INDC(NDS)-0833, 2021). A site's number counts its element's sites in the structure's order.", "Spin–orbit coupling is left out, which can move the gradients at and beside Np. In our tests it moved some heavy elements' by next to nothing, and Bi's in Bi₂Se₃ by over half.", "The gradients are those of the magnetic state, whose order, uneven filling of the orbitals or slight distortion can give a site a gradient or an asymmetry that the structure's symmetry forbids. Where it makes a site's atoms differ, the largest is given. An NQR line leaves out the hyperfine field of that order, which would split it.", "The remaining notes are on the crystal's structure and ground state.", "A partly filled 5f shell has several states in r²SCAN, and a calculation can end in one that is up to 0.1 eV per atom above the lowest, with another gap and another ranking of the magnetic orders.", "The ground state's moments on neptunium are the spins alone, without the orbital moments that spin–orbit coupling brings. The real moments on neptunium, and their order, may be quite different, or they may vanish.", "r²SCAN puts the filled 5f levels of neptunium too high and the empty ones too low, so the real gap may be much wider than r²SCAN's.", "r²SCAN can choose the wrong magnetic order, or give one to a crystal that really has none."], "caution": "The crystal's structure or ground state is in some doubt; see the notes after the results.", "structure": {"cell": {"a": 6.317, "b": 11.107, "c": 7.748, "beta": 105.16}, "sites": [["K", "4g", 0, 0.1619, 0], ["Cr", "4h", 0, 0.3333, 0.5], ["Np", "2c", 0, 0, 0.5], ["S", "4i", 0.3037, 0, 0.3147], ["S", "8j", 0.2375, 0.1809, 0.6828]], "relaxed_in": "r²SCAN", "starting_structure": "a calculated one from the Alexandria database"}, "values": {"sites": {"K": {"Vzz_1e21_V_per_m2": -2.78, "asymmetry": 0.13, "Vzz_axis": "at 38° to its shortest bond (to S)", "isotope": "39K", "quadrupole_coupling_size_MHz": 4.05, "highest_NQR_line_MHz": 2.03}, "Cr": {"Vzz_1e21_V_per_m2": -0.6, "asymmetry": 0.05, "isotope": "53Cr", "quadrupole_coupling_size_MHz": 2.17, "highest_NQR_line_MHz": 1.08}, "Np": {"Vzz_1e21_V_per_m2": null}, "S1": {"Vzz_1e21_V_per_m2": -5.2, "asymmetry": 0.42, "isotope": "33S", "quadrupole_coupling_size_MHz": 8.73, "highest_NQR_line_MHz": 4.49}, "S2": {"Vzz_1e21_V_per_m2": -5.2, "asymmetry": 0.43, "isotope": "33S", "quadrupole_coupling_size_MHz": 8.73, "highest_NQR_line_MHz": 4.5}}}, "ground_state": {"method": "r²SCAN", "program": "dft", "energy_above_hull_meV_per_atom": 2, "magnetic_order": "ferromagnetic", "kind_of_order_is_decided_in_this_method": false}, "notes_on_the_results": {"notes": ["In 10²¹ V/m², Vzz comes out as +21.7 (asymmetry 0.05) at Np. That isn't given as a value, since the f shell may be partly filled, and this calculation can't be relied on for which of its orbitals are filled.", "The remaining notes are on the crystal's structure and ground state.", "The magnetic order is undecided, since the runs disagree on how the lowest states rank.", "The magnetic order is in doubt, since the runs that ranked the orders may have filled the orbitals differently."]}, "run_times": {"this_property": ["r²SCAN single point with electric field gradients (11 atoms, 180 k-points, spin-polarised): 57 s on 16 vCPUs (Intel Xeon)."]}}